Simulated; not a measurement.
{"formula": "Zn4MnSe4S", "space_group": "Imm2", "property": "altermagnetism and spin splitting", "method": {"name": "r²SCAN", "program": "dft", "known_error": "Its classing of a given order agreed with a second analysis for all 137 antiferromagnets in our tests, so it is as sure as the calculated order and structure."}, "notes": ["In the calculated order, spins are opposed in all of the Mn–Mn pairs at 3.99 Å and in none at 5.66 Å. The real crystal's pattern can be another.", "The remaining notes are on the crystal's structure and ground state.", "r²SCAN can choose the wrong magnetic order, or give one to a crystal that really has none."], "caution": "The crystal's structure or ground state is in some doubt; see the notes after the results.", "values": {"is_altermagnet": false, "largest_spin_moment_within_a_sphere_μB": 4.19}, "structure": {"cell": {"a": 3.992, "b": 19.918, "c": 5.66}, "sites": [["Zn", "4d", 0, 0.2011, 0], ["Zn", "4d", 0, 0.4024, 0.0028], ["Mn", "2a", 0, 0, 0.0317], ["Se", "4d", 0, 0.1, 0.7536], ["Se", "4d", 0, 0.3017, 0.7516], ["S", "2b", 0, 0.5, 0.7696]], "relaxed_in": "r²SCAN", "starting_structure": "a calculated one, made by putting other elements into a structure from the Materials Project or the Crystallography Open Database and relaxing it with the learned potential PET-OMat"}, "ground_state": {"method": "r²SCAN", "program": "dft", "energy_above_hull_meV_per_atom": 13, "magnetic_order": "antiferromagnetic"}, "notes_on_the_results": {"notes": ["It isn't an altermagnet, since a translation takes one spin's atoms to the other's, which makes the two spins' bands the same at every k-point. None of the orders that were searched is one.", "The remaining notes are on the crystal's structure and ground state.", "Without a U, the gap in r²SCAN of a compound with moments on an open d shell can be several times too narrow."]}}